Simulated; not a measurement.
{"title": "A matched pair for the selective deposition of Ru: Ru(EtCp)(dmpd), with hexyne as the inhibitor, on Ru(0001) and on SiO₂", "precursor": "Ru(EtCp)(dmpd) [(2,4-dimethylpentadienyl)(ethylcyclopentadienyl)ruthenium]", "inhibitor": "hexyne [3-hexyne]", "co-reactant": "H₂ [hydrogen]", "series": ["Selective deposition: each precursor, after hexyne [3-hexyne], on two surfaces. The first is bare Ru(0001), and the second is amorphous SiO₂ with 4.1 OH per nm²", "Selective deposition: Ru(EtCp)(dmpd) [(2,4-dimethylpentadienyl)(ethylcyclopentadienyl)ruthenium], after each inhibitor, on two surfaces. The first is bare Ru(0001), and the second is amorphous SiO₂ with 4.1 OH per nm²"], "method": "Plane-wave PAW DFT, on periodic slabs. Learned potentials quenched any glass and proposed the poses and paths, and r²SCAN+rVV10 refined the lowest, so it gives the structures, bond lengths and charges. The other functionals' energies are single points on those structures, with hybrids only where the slab has a gap. A lower pose or path may exist, and only a few sorts of first reaction were searched. On a layer those were up to three sorts at what is left of the surface, and one attack on the inhibitor.", "known_errors": "Such calculations failed our test of whether they predict a measured selectivity. A kinetic rule, which we fixed beforehand, turned their energies into a call of growth on one surface, on the other, or with no selectivity. It was right for 22 of 50 published cases (44%), where always saying “no selectivity” is right for 25. Of the 25 selective cases it got 6 and had 3 backwards, and it called 9 of the other 25 selective. Where all the functionals agreed it was right for 19 of 38. On 24 further cases it got 11, as does that same guess. This tests the slabs, the energies and that rule together, and says nothing of any one energy's accuracy. The simpler comparisons of rates that are given here weren't tested themselves, and neither they nor the methods' agreement should be read as a forecast of whether or where a film grows. Each surface is one small, ideal patch, which is taken to stay as it is. A rate is that of the most reactive site that was found, however scarce, so a face with few such sites can seem as reactive as one with many. Steps, grain boundaries, dirt, later reactions, the precursor's decomposition in the gas and the growth of nuclei are left out, so a ratio of first steps' rates isn't a film's selectivity. This method's transition states missed our check against measurements: r²SCAN+rVV10 put 18 of 19, mostly of small molecules on silicon and metals, lower against the gas than experiments do, and was off by 0.38 eV on average (76% of their mean size, or 3.7 decades in a rate at 250 °C), and rev-vdW-DF2 by 0.30 eV (59%). A second check judged r²SCAN+rVV10's mean errors by pass marks that we fixed beforehand. Its measurements are mostly of small molecules, and its desorptions mostly of weakly bound ones, near 200 K. The 55 free-energy barriers to desorption from metals were 22% off, mostly too high, which passes, but is no better than guessing one value for all (rev-vdW-DF2 was 30% off, mostly too low, and misses). Without Au and Ag r²SCAN+rVV10's error is 32%, which would miss. The 31 on bare oxides and graphite were 18% off, which passes (rev-vdW-DF2 was 29% off, and misses). The 20 prefactors of desorption were 1.5 decades off, mostly too high, which only just passes, but is no better than guessing one value for all. The 16 free-energy barriers to a first reaction on metals were 26% off, mostly too low, which misses (rev-vdW-DF2 was 26% off, mostly too low, and misses). The 14 free-energy barriers to a layer's decomposition on metals were 51% off, mostly too high, which misses, and is no better than guessing one value for all (rev-vdW-DF2 was 50% off, and misses). The worst was four times too high, in a perfect layer that left its fragments no free site, and 3 more layers gave no value. The 10 chances that a precursor reacts at a collision were 4.2 decades off, too high in 8, which misses, and is no better than guessing one value for all (rev-vdW-DF2 was 4.0 decades off, too high in 8, and misses). About half of those references are our estimates from the dose that saturates a face, whereas the calculation is for its best site. The 12 chances that H₂ or CH₄ reacts at a collision with a metal were 1.6 decades off, too high in 12, which passes (rev-vdW-DF2 was 1.0 decades off, too high in 10, and passes). The 43 full layers' densities were 27% off, which misses. On metals the outcome was right for 42 of 43 molecules that react on heating, and 18 of 27 that leave whole, which misses. Another 5 of its slowest cases hadn't ended. No rate was checked for a precursor of Mo, Ru or Hf, on a native oxide, or for any precursor on a layer. The SiO₂ slab isn't in its lowest form. The values here count from the slab as it was prepared, unless they say otherwise.", "definitions": "Energies are electronic ones, in eV, with no zero-point term. A binding energy, a top and a reaction energy count from the surface and the molecule apart, and are negative where they lie lower. A reaction's top is its highest saddle, or what stands in for one, and its products may lie higher still. Its barrier is that top above the whole molecule's bound state, as it's given. No barrier was searched between that state and the gas or a path's start, so the desorption barrier is taken as the binding's size. A reaction's values are those of the site where its path was followed, and its product may lie lower at another. A table of the fastest reaction's rates takes each method's own fastest at each temperature. But on a layer each reaction's way in from the gas was followed too, and gives the top where it's the harder step. A layer's loss counts from the intact layer, with any co-reactant apart. It's that of one of the better-held molecules, so a weaker one may go sooner, and the last ones later. A method that has no value for it is given r²SCAN+rVV10's in the fates. Those and the uptakes are a freshly dosed layer's, before any co-reactant. A star marks what is bound to the surface, and ·H a molecule or ligand that has taken up a hydrogen.", "rates": {"about": "Rates are by transition-state theory, from each named method's energies on r²SCAN+rVV10's structures, with a value for each temperature. The spread is the range of the methods' logarithms. rev-vdW-DF2 and optB88-vdW are close kin, so their agreement shows little. Gases are ideal, with their translation, rigid rotation, symmetry number and spin. Calculated vibrations are r²SCAN+rVV10's harmonic ones, of the whole molecule and of the surface's light atoms that it engages. A small imaginary one counts as real, and any under 50 cm⁻¹ is raised to that. Estimated vibrations come from a rule of ours, which turns a gas's rigid motions into soft vibrations and is fitted to calculated ones, so their prefactors are only typical ones. On 919 calculated states, most of them outside that fit, it misses the free energy's thermal part by 12% on average (about 13-fold in a rate at 280 °C), and by far more with bulky ligands, so it's shifted to match a like calculated state where there is one. For a bulky precursor that is bonded or reacting on an insulator's layer, that shift instead comes from fits of ours to how tightly its structure is held, made on about 4,000 calculated states. With each face left out in turn, they miss those states' thermal part by 5% on average (about threefold in a rate at 250 °C). They're less sure in the most crowded states, and at a top that is no saddle. On a conductor's layer the same fits are used, and are less sure, since they were made on insulators. They're corrected there by half of their mean miss on the clean face, for that precursor or else for others. Every site is taken to cover 0.2 nm², to match the calculated one, to ignore its neighbours and to trap each molecule that strikes it while it's empty. Desorption follows from that by detailed balance. “At once” marks a constant over kT/h, about 10¹³ s⁻¹, where this theory fails and no spread is given. A reaction's rate is how fast an unreacted site is converted for good, if that were its only reaction. A product can fall back until its by-product leaves, or until a further step uses it up, which is assumed to take a second. Only the time that a site spends unreacted is counted, so a rate can exceed that step's. A layer's group that leaves as a molecule counts as lost only once it's in the gas. An H atom that splits off an arriving molecule on a metal is assumed not to return. The rate includes the wait for a molecule, so it can't exceed the collisions, and methods that all reach that limit may still differ on the barrier. Tunnelling, other conformers and a weakly bound molecule's free gliding are left out, so the spread isn't the whole error. These are single steps on an ideal face, and not rates of growth.", "celsius": [150, 250, 350], "pressures_Pa": {"precursor": 10, "inhibitor": 100, "co-reactant": 100}}, "surfaces": {"Ru(0001)": {"is": "bare Ru(0001)", "work_function_eV": {"r²SCAN+rVV10": 5.15}}, "SiO₂": {"is": "amorphous SiO₂ with 4.1 OH per nm²", "note": "This is one patch of 1.5 nm² of one glass, whose sites differ from each other and from other patches'. It has strained small rings, and hollows about 5 Å deep.", "slab's_band_edges_from_the_vacuum_eV": {"r²SCAN+rVV10": {"highest_filled": -8.15, "lowest_empty": -1.93}, "HSE06-D3(BJ)": {"highest_filled": -9.09, "lowest_empty": -1.75}}}}, "precursor_on_the_clean_surfaces": {"Ru(0001)": {"doubts": ["Some of these results are doubtful; see the notes after them."], "whole_molecule": {"shortest_distances_Å": {"its Ru to the face's Ru": 2.6, "its C to the face's Ru": 2.1}, "its_most_stretched_bond": "Ru–C, by 100%", "bader_charge_of_the_bound_molecule_e": -0.73, "binding_energy_eV": {"r²SCAN+rVV10": -3.23, "rev-vdW-DF2": -2.71, "optB88-vdW": -2.52, "spread": "0.71 eV (22%)"}, "vibrations": "calculated", "desorption": {"log10_prefactor_per_second_at_250_C": 19.5, "log10_rate_constant_per_second": {"r²SCAN+rVV10": [-21.1, -13.4, -8.1], "rev-vdW-DF2": [-14.9, -8.3, -3.9], "optB88-vdW": [-12.7, -6.5, -2.3], "spread": [8.4, 6.9, 5.8]}}}, "fastest_reaction_by_r²SCAN+rVV10_at_250_C": {"equation": "Ru(EtCp)(dmpd) → C₁₄H₁₉Ru* + H*, by C–H scission", "doubts": ["Its top is the highest structure on the lowest way through all that DFT's search calculated, and may be no true saddle.", "Some of these results are doubtful; see the notes after them."], "sort": "scission of one of its C–H bonds", "lengths_at_its_top_Å": {"C–H, parting": 1.54}, "bader_charge_of_the_gas's_atoms_at_its_end_e": -1.09, "barrier_eV": {"r²SCAN+rVV10": 0.22, "rev-vdW-DF2": 0.22, "optB88-vdW": 0.28, "spread": "0.06 eV (27%)"}, "top_eV": {"r²SCAN+rVV10": -3.01, "rev-vdW-DF2": -2.49, "optB88-vdW": -2.24, "spread": "0.77 eV (26%)"}, "reaction_energy_eV": {"r²SCAN+rVV10": -3.53, "rev-vdW-DF2": -2.98, "optB88-vdW": -2.74, "spread": "0.79 eV (22%)"}, "vibrations": "calculated", "log10_prefactor_per_second_at_250_C": 13.0, "notes_on_the_results": {"doubts": ["An approximate top stands in for its transition state, so its rate is rough."]}}, "log10_rate_of_the_fastest_reaction_per_site_per_second": {"r²SCAN+rVV10": [4.2, 4.1, 4.1], "rev-vdW-DF2": [4.2, 4.1, 4.1], "optB88-vdW": [4.2, 4.1, 4.1], "spread": [0.0, 0.0, 0.0]}, "notes_on_the_results": {"doubts": ["The bound molecule comes within 2.5 Å of its periodic image, so its energy includes that contact.", "The bound molecule has a bond far longer than in the gas (Ru–C, by 100%), so it's only loosely called whole. Its binding, and the barriers that count from it, are those of a molecule that has already opened or partly come apart."]}}}, "inhibitor_on_the_clean_surfaces": {"Ru(0001)": {"whole_molecule": {"shortest_distances_Å": {"its C to the face's Ru": 2.1}, "its_most_stretched_bond": "C–C, by 18%", "bader_charge_of_the_bound_molecule_e": -0.62, "binding_energy_eV": {"r²SCAN+rVV10": -3.57, "rev-vdW-DF2": -3.21, "optB88-vdW": -3.04, "spread": "0.53 eV (15%)"}, "vibrations": "calculated", "desorption": {"log10_prefactor_per_second_at_250_C": 18.8, "log10_rate_constant_per_second": {"r²SCAN+rVV10": [-23.7, -15.5, -10.0], "rev-vdW-DF2": [-19.3, -12.0, -7.1], "optB88-vdW": [-17.3, -10.4, -5.7], "spread": [6.4, 5.1, 4.3]}}}, "fastest_reaction_by_r²SCAN+rVV10_at_250_C": {"equation": "hexyne → C₆H₉* + H*, by C–H scission", "doubts": ["Some of these results are doubtful; see the notes after them."], "sort": "scission of one of its C–H bonds", "lengths_at_its_top_Å": {"C–H, parting": 1.59}, "bader_charge_of_the_gas's_atoms_at_its_end_e": -0.98, "barrier_eV": {"r²SCAN+rVV10": 0.36, "rev-vdW-DF2": 0.35, "optB88-vdW": 0.42, "spread": "0.07 eV (19%)"}, "top_eV": {"r²SCAN+rVV10": -3.21, "rev-vdW-DF2": -2.86, "optB88-vdW": -2.62, "spread": "0.59 eV (18%)"}, "reaction_energy_eV": {"r²SCAN+rVV10": -3.83, "rev-vdW-DF2": -3.44, "optB88-vdW": -3.21, "spread": "0.62 eV (16%)"}, "vibrations": "calculated", "log10_prefactor_per_second_at_250_C": 13.2, "notes_on_the_results": {"doubts": ["By r²SCAN+rVV10 at 250 °C its H could return within a second, so its rate holds only if that H is carried off.", "Its reaction energy is that of a lower form of the product, to which no way was calculated."]}}, "log10_rate_of_the_fastest_reaction_per_site_per_second": {"r²SCAN+rVV10": [5.5, 5.4, 5.4], "rev-vdW-DF2": [5.5, 5.4, 5.4], "optB88-vdW": [5.5, 5.4, 5.4], "spread": [0.0, 0.0, 0.0]}}}, "inhibitor_layers": {"Ru(0001)": {"form": "a layer of C₆H₉ from hexyne, held by C–Ru bonds (hexyne → C₆H₉* + ½ H₂)", "molecules_in_the_cell": 5, "molecules_per_nm2": 3.2, "height_Å": 4.8, "bonds_to_the_face": {"C–Ru": {"for_each_molecule": 6.4, "mean_Å": 2.18}}, "share_of_the_face_hidden_from_above": 0.94, "widest_opening_from_above_Å": 0.9, "widest_opening_with_one_missing_Å": 1.8, "energy_of_adding_the_first_eV": {"r²SCAN+rVV10": -3.16, "rev-vdW-DF2": -2.88, "optB88-vdW": -2.71, "spread": "0.45 eV (14%)"}, "loss_by_H₂": {"equation": "C₆H₉* + H₂ → hexyne + H*", "doubts": ["Some of these results are doubtful; see the notes after them."], "note": "Its top isn't given, as no sound one was located.", "reaction_energy_with_the_by_product_in_the_gas_eV": {"r²SCAN+rVV10": 1.73, "rev-vdW-DF2": 1.53, "optB88-vdW": 1.47, "spread": "0.26 eV (15%)"}, "vibrations": "calculated", "log10_rate_per_molecule_per_second": {"r²SCAN+rVV10": [-13.5, -7.6, -4.6], "rev-vdW-DF2": [-9.5, -5.5, -3.0], "optB88-vdW": [-8.5, -4.9, -2.5], "spread": [5.0, 2.7, 2.1]}, "notes_on_the_results": {"doubts": ["One of its bonds parts where no saddle was located, so its saddle is that of another stage.", "The layer is crowded, in that its weakest molecule gains 1.7 eV less than a lone one in r²SCAN+rVV10. Any one molecule's loss can relieve that, so a fast loss may only thin the layer."]}}}, "SiO₂": {"form": "a layer of C₆H₁₁ from hexyne, held by C–O bonds, in place of some of the face's H (hexyne + H* → C₆H₁₁*)", "doubts": ["Some of these results are doubtful; see the notes after them."], "molecules_in_the_cell": 5, "molecules_per_nm2": 3.4, "height_Å": 4.4, "bonds_to_the_face": {"C–O": {"for_each_molecule": 1.0, "mean_Å": 1.39}}, "share_of_the_face_hidden_from_above": 0.94, "widest_opening_from_above_Å": 1.2, "widest_opening_with_one_missing_Å": 4.1, "face's_protons_left_in_the_cell": {"O–H": 1}, "energy_of_adding_the_first_eV": {"r²SCAN+rVV10": -1.68, "rev-vdW-DF2": -1.61, "optB88-vdW": -1.79, "HSE06-D3(BJ)": -1.78, "ωB97M-V": -1.64, "spread": "0.18 eV (11%)"}, "notes_on_the_results": {"doubts": ["By r²SCAN+rVV10 this form wouldn't be taken up in 100 s at 100 Pa and then stay for a second, between 100 and 300 °C, so the layer may not form.", "The layer with a hole lies 0.3 eV above the best packing of as many molecules, and one of its face's atoms is 1.6 Å from its place on the clean face. So the hole may be more reactive than a site that was never filled."]}}}, "precursor_on_a_full_layer": {"Ru(0001)": {"cell": "1.57 nm², with 175 atoms in the slab and its layer, 2×2 k-points and a cutoff of 510 eV", "not_searched": ["No attack on the inhibitor was searched, since none of the usual sorts suits it and this precursor."], "whole_molecule": {"shortest_distances_Å": {"its H to an inhibitor's H": 2.08}, "height_of_its_Ru_above_the_undisturbed_layer's_highest_heavy_atom_Å": 2.9, "bader_charge_of_the_bound_molecule_e": 0.01, "binding_energy_eV": {"r²SCAN+rVV10": -0.72, "rev-vdW-DF2": -0.61, "optB88-vdW": -0.88, "spread": "0.27 eV (38%)"}, "vibrations": "estimated", "desorption": {"log10_rate_constant_per_second": {"r²SCAN+rVV10": [11.7, "at once", "at once"], "rev-vdW-DF2": [12.9, "at once", "at once"], "optB88-vdW": [9.7, 11.5, 12.7], "spread": [3.2, null, null]}}}, "fastest_reaction_by_r²SCAN+rVV10_at_250_C": {"equation": "Ru(EtCp)(dmpd) → C₁₄H₁₉Ru* + H*, by C–H scission", "doubts": ["Some of these results are doubtful; see the notes after them."], "sort": "scission of one of its C–H bonds", "lengths_at_its_top_Å": {"C–H, parting": 1.77}, "barrier_eV": {"r²SCAN+rVV10": 2.24, "rev-vdW-DF2": 2.42, "optB88-vdW": 2.49, "spread": "0.25 eV (11%)"}, "top_eV": {"r²SCAN+rVV10": 1.52, "rev-vdW-DF2": 1.81, "optB88-vdW": 1.61, "spread": "0.29 eV (19%)"}, "reaction_energy_eV": {"r²SCAN+rVV10": 0.57, "rev-vdW-DF2": 0.77, "optB88-vdW": 0.53, "spread": "0.24 eV (42%)"}, "vibrations": "estimated", "log10_prefactor_per_second_at_250_C": 12.0, "notes_on_the_results": {"doubts": ["By r²SCAN+rVV10 at 250 °C its H could return within a second, so its rate holds only if that H is carried off.", "Its product has a RuC₁₄H₁₉ with no bond to the face or the layer. Whether that would stay wasn't calculated."]}}, "log10_rate_of_the_fastest_reaction_per_site_per_second": {"r²SCAN+rVV10": [-19.2, -16.1, -14.0], "rev-vdW-DF2": [-22.6, -18.9, -16.3], "optB88-vdW": [-20.2, -17.0, -14.7], "spread": [3.4, 2.8, 2.3]}}, "SiO₂": "It wasn't calculated, since this layer isn't shown to stay at any of these temperatures, by any of the methods."}, "precursor_on_a_layer_with_one_molecule_missing": {"Ru(0001)": {"cell": "1.57 nm², with 160 atoms in the slab and its layer, 2×2 k-points and a cutoff of 510 eV", "not_searched": ["No attack on the inhibitor was searched, since none of the usual sorts suits it and this precursor."], "whole_molecule": {"shortest_distances_Å": {"its H to an inhibitor's H": 2.08}, "height_of_its_Ru_above_the_undisturbed_layer's_highest_heavy_atom_Å": 3.2, "bader_charge_of_the_bound_molecule_e": 0.0, "binding_energy_eV": {"r²SCAN+rVV10": -0.63, "rev-vdW-DF2": -0.54, "optB88-vdW": -0.8, "spread": "0.26 eV (41%)"}, "vibrations": "estimated", "desorption": {"log10_rate_constant_per_second": {"r²SCAN+rVV10": [12.7, "at once", "at once"], "rev-vdW-DF2": ["at once", "at once", "at once"], "optB88-vdW": [10.7, 12.3, "at once"]}}}, "fastest_reaction_by_r²SCAN+rVV10_at_250_C": {"equation": "Ru(EtCp)(dmpd) → C₁₄H₁₉Ru* + H*, by C–H scission", "doubts": ["Some of these results are doubtful; see the notes after them."], "sort": "scission of one of its C–H bonds", "lengths_at_its_top_Å": {"C–H, parting": 1.55}, "barrier_eV": {"r²SCAN+rVV10": 1.24, "rev-vdW-DF2": 1.49, "optB88-vdW": 1.62, "spread": "0.38 eV (31%)"}, "top_eV": {"r²SCAN+rVV10": 0.6, "rev-vdW-DF2": 0.95, "optB88-vdW": 0.82, "spread": "0.35 eV (58%)"}, "reaction_energy_eV": {"r²SCAN+rVV10": 0.06, "rev-vdW-DF2": 0.43, "optB88-vdW": 0.33, "spread": "0.37 eV"}, "vibrations": "estimated", "log10_prefactor_per_second_at_250_C": 12.1, "notes_on_the_results": {"doubts": ["By r²SCAN+rVV10 at 250 °C its H could return within a second, so its rate holds only if that H is carried off.", "Its saddle wasn't followed down to the reactants and the products."]}}, "log10_rate_of_the_fastest_reaction_per_site_per_second": {"r²SCAN+rVV10": [-8.1, -7.1, -6.4], "rev-vdW-DF2": [-12.2, -10.4, -9.2], "optB88-vdW": [-10.7, -9.2, -8.2], "spread": [4.1, 3.3, 2.8]}}, "SiO₂": "It wasn't calculated, since this layer isn't shown to stay at any of these temperatures, by any of the methods."}, "comparison": {"about": "These are calculated steps on ideal slabs, and no forecast of whether or where a film grows, even where the methods agree. A rule that we built on such steps called 22 of 50 published cases of selective deposition rightly (44%), where always saying “no selectivity” gets 25. What follows comes from the same states as the rates above. The precursor's uptake is how often an empty site gains it for at least a second. Where the bound molecule stays that long, every collision is assumed to count, less any that a calculated saddle before that state turns back. Otherwise it's the collisions times the chance of its likeliest reaction that leaves its central atom there. It has a range where a product can fall back or carry that atom off, or where the whole molecule, if it ignored its neighbours, would fill most sites but leaves within a second, as the further step that uses that state up takes a second or no time. Where r²SCAN+rVV10 has a by-product leave within that second, its calculated exit is the further step, and gives no range. By our own criterion the inhibitor stays where a lone molecule takes the layer's form within 100 s at 100 Pa, and then can't return to the gas within a second. A form that loses an H to a metal, or an acidic one to a bare metallic nitride's N or a metal's adsorbed O (whose hop to the metal is assumed), stays instead unless it's over 0.2 eV uphill in free energy, with that H adsorbed or gone as H₂ at 0.1 Pa, and always where we lack the H's energy. The layer is then taken to be complete, unless heat removes one of its molecules, or takes one over the top of a scission on a metal (other than a β hydrogen's), within a second, which may only thin it, and the precursor then has no rate. Nor has it where a form that wouldn't last crosses such a top, or loses one of two fragments other than H, sooner than it returns to the gas. Otherwise, where no form stays the surface is taken to be clean, though a few molecules may still break there, and where only another form does, whose layer wasn't calculated, the precursor has no rate. A layer is full by our own cut-off on what a further molecule gains, and a missing molecule's site is as it was before the inhibitor came. Further bonds, cross-links and reactions of a molecule's leftover ligands are left out, and only a few sorts of loss were searched. A form that has given off a by-product is assumed not to return, though on a hydroxylated oxide it might, by taking a neighbouring OH's proton.", "the_inhibitor's_fate": {"Ru(0001)": {"note": "These leave out its decomposition, which has no calculated rate.", "r²SCAN+rVV10": ["stays unless it decomposes", "stays unless it decomposes", "stays unless it decomposes"], "rev-vdW-DF2": ["stays unless it decomposes", "stays unless it decomposes", "stays unless it decomposes"], "optB88-vdW": ["stays unless it decomposes", "stays unless it decomposes", "stays unless it decomposes"]}, "SiO₂": {"r²SCAN+rVV10": ["reacts too slowly to stay", "reacts too slowly to stay", "reacts too slowly to stay"], "rev-vdW-DF2": ["reacts too slowly to stay", "reacts too slowly to stay", "reacts too slowly to stay"], "optB88-vdW": ["reacts too slowly to stay", "reacts too slowly to stay", "reacts too slowly to stay"], "HSE06-D3(BJ)": ["reacts too slowly to stay", "reacts too slowly to stay", "reacts too slowly to stay"], "ωB97M-V": ["reacts too slowly to stay", "reacts too slowly to stay", "reacts too slowly to stay"]}}, "log10_of_the_precursor's_uptake_on_Ru(0001)_over_that_on_SiO₂": {"without the inhibitor": {"r²SCAN+rVV10": ["0.0 to 7.8", 7.1, 5.8], "rev-vdW-DF2": ["0.1 to 9.6", 8.1, 6.6], "optB88-vdW": ["0.0 to 4.3", 4.3, 3.4], "spread": [5.3, 3.8, 3.2]}}, "at_250_C": {"the inhibitor": "By r²SCAN+rVV10, on Ru(0001) the inhibitor stays unless it decomposes, and on SiO₂ it reacts too slowly to stay. On Ru(0001) one more molecule would still lower the free energy, by about 0.1 eV, so a real layer may be denser, and may block better. On Ru(0001) no rate is given for the layer's loss by heat. The film's own surface is like Ru(0001), so in this model further doses of the inhibitor would fare on the film as they do there.", "without the inhibitor": "By r²SCAN+rVV10, on Ru(0001) the precursor binds by 3.2 eV and stays, and is assumed to be taken up at every collision, which is an upper limit, as any barrier on its way in is left out. On Ru(0001) its bound state already has a bond far longer than in the gas, and so is partly reacted. On SiO₂ the precursor is taken up by reacting (O–H* + Ru(EtCp)(dmpd) → O–Ru(EtCp)* + Hdmpd), at very roughly 10^-3 s⁻¹. On SiO₂ the top is approximate, so the rate is rough. Its calculated uptake is at least tenfold faster on Ru(0001) by all 3 methods."}}, "run_times": {"about": "Measured hours of all the calculations that this pair draws on, most of which other records share. A card is a GPU.", "programs": ["dft", "dft", "PET-MAD-S 1.6.0", "dft-python", "simple-dftd3 1.7"], "r²SCAN+rVV10": {"core_hours": 1549.24, "card_hours": 1.82}, "rev-vdW-DF2": {"core_hours": 145.32}, "optB88-vdW": {"core_hours": 142.71}, "HSE06-D3(BJ)": {"core_hours": 8.57, "card_hours": 0.18}, "ωB97M-V": {"core_hours": 1.54, "card_hours": 0.46}, "searches, and other runs": {"core_hours": 523.23, "card_hours": 0.24}}}